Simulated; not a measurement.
{"formula": "Sr2CuO2Cl2", "space_group": "I4/mmm", "property": "phonon spectrum", "method": {"name": "harmonic phonons by finite displacements in r²SCAN", "program": "The DFT code for the forces and phonopy 4.13 for the dynamical matrices, with our own scripts for the force constants, their interpolation and the sums", "known_error": "In our tests of r²SCAN on magnetic insulators, mostly with a U, the highest optical frequency at Γ, without any longitudinal shift, was typically 1% from the measured one and at worst 35% (17 crystals), and the entropy, which lacks the spins' part, up to 22% too low (4). Those tests had phonopy's usual interpolation, and not this one, which hasn't been tested against measurement. It's least sure for the softest sound waves, which it can make too stiff or too soft, and so for the displacements, above all in layers, chains or molecules."}, "notes": ["The force constants are from frozen waves at 5 distinct wavevectors, on a superlattice that is at least 7 Å across.", "Its magnetic state has less symmetry than its space group, as has any distortion that comes with it, which can split modes, and where it makes two kinds of one named point, the softer is listed.", "The LO–TO splitting is from Born charges and ε∞ found by perturbation theory with PBEsol+U, on the crystal as relaxed in PBEsol+U, with a U of 7 eV on Cu, so the longitudinal modes and the highest frequency are less sure than the rest.", "The optical frequencies at Γ are without the shift of the longitudinal modes.", "On a superlattice under 10 Å across the displacements may be off by 5% or more, since it has few of the long waves on which they rest.", "The sums over the modes are given whether or not the crystal survives to each temperature, and leave out anharmonicity, thermal expansion and the spins' part.", "An instability between the calculated wavevectors could be missed, as could a weak one to a uniform strain.", "The Debye temperature is that of a Debye spectrum with the same mean frequency, and can lie far from the usual one, which rests on the sound waves.", "Wavevectors q are in the reciprocal axes of the conventional cell.", "The remaining notes are on the crystal's structure and ground state.", "r²SCAN can choose the wrong magnetic order, or give one to a crystal that really has none."], "caution": "The crystal's structure or ground state is in some doubt; see the notes after the results.", "structure": {"cell": {"a": 3.959, "c": 15.792}, "sites": [["Sr", "4e", 0, 0, 0.3933], ["Cu", "2a", 0, 0, 0], ["O", "4c", 0, 0.5, 0], ["Cl", "4e", 0, 0, 0.1822]], "relaxed_in": "r²SCAN", "starting_structure": "a measured one from the Crystallography Open Database"}, "values": {"has_imaginary_modes": false, "highest_frequency_cm-1": 553, "optical_frequencies_at_gamma_cm-1": [96, 96, 136, 136, 136, 148, 160, 171, 171, 179, 179, 223, 245, 336, 336, 364, 510, 510], "highest_longitudinal_frequency_at_gamma_cm-1": 553, "frequencies_at_zone_boundary_cm-1": {"q = (0, 0, 1)": [43, 43, 53, 76, 76, 137, 148, 153, 153, 157, 157, 183, 183, 205, 229, 245, 336, 336, 418, 510, 510], "q = (1/2, 0, 1/2)": [81, 113, 115, 115, 127, 135, 143, 149, 152, 168, 176, 186, 197, 205, 247, 280, 286, 324, 387, 476, 491], "q = (1/2, 1/2, 0)": [101, 119, 122, 135, 136, 148, 156, 161, 164, 165, 173, 186, 190, 193, 245, 245, 277, 277, 358, 444, 531]}, "dispersion_cm-1": {"(ζ, 0, 0)": {"ζ = 0": [0, 0, 0, 96, 96, 136, 136, 138, 148, 160, 171, 179, 179, 197, 223, 245, 336, 364, 371, 510, 553], "ζ = 1/4*": [56, 79, 103, 106, 113, 132, 138, 149, 170, 170, 172, 177, 178, 194, 218, 252, 330, 331, 379, 500, 524], "ζ = 1/2*": [81, 113, 115, 115, 129, 133, 144, 149, 152, 168, 175, 186, 201, 202, 247, 280, 286, 324, 387, 476, 491], "ζ = 3/4*": [54, 88, 94, 108, 115, 143, 151, 152, 155, 156, 166, 174, 193, 203, 206, 252, 330, 343, 376, 500, 517], "ζ = 1": [43, 43, 53, 76, 76, 137, 148, 153, 153, 157, 157, 183, 183, 205, 229, 245, 336, 336, 418, 510, 510]}, "(ζ, ζ, 0)": {"ζ = 0": [0, 0, 0, 96, 96, 136, 136, 138, 148, 160, 171, 179, 179, 197, 223, 245, 336, 364, 371, 510, 553], "ζ = 1/8*": [40, 54, 87, 101, 104, 135, 141, 145, 158, 173, 175, 179, 180, 184, 215, 247, 322, 345, 385, 489, 553], "ζ = 1/4*": [74, 94, 115, 120, 136, 140, 142, 157, 162, 164, 176, 180, 198, 208, 216, 250, 285, 305, 412, 437, 546], "ζ = 3/8*": [94, 116, 127, 131, 137, 144, 145, 158, 162, 167, 180, 186, 189, 214, 248, 259, 263, 265, 383, 435, 535], "ζ = 1/2": [101, 119, 122, 135, 136, 148, 156, 161, 164, 165, 173, 186, 190, 193, 245, 245, 277, 277, 358, 444, 531]}, "(0, 0, ζ)": {"ζ = 0": [0, 0, 0, 96, 96, 136, 136, 148, 160, 171, 171, 179, 179, 200, 223, 245, 336, 336, 417, 510, 510], "ζ = 1/4*": [14, 14, 19, 93, 93, 138, 138, 147, 157, 170, 170, 180, 180, 201, 224, 245, 336, 336, 418, 510, 510], "ζ = 1/2*": [27, 27, 35, 87, 87, 143, 143, 146, 151, 166, 166, 181, 181, 203, 226, 245, 336, 336, 418, 510, 510], "ζ = 3/4*": [38, 38, 48, 80, 80, 140, 148, 149, 149, 161, 161, 182, 182, 205, 228, 245, 336, 336, 418, 510, 510], "ζ = 1": [43, 43, 53, 76, 76, 137, 148, 153, 153, 157, 157, 183, 183, 205, 229, 245, 336, 336, 418, 510, 510]}}, "density_of_states": {"bin_width_cm-1": 40, "percent_of_modes": [0, 4, 13, 25, 21, 7, 9, 4, 3, 3, 3, 2, 2, 4]}, "mean_frequency_cm-1": 215, "mean_frequency_by_element_cm-1": {"Sr": 135, "Cu": 207, "O": 354, "Cl": 159}, "debye_temperature_of_the_mean_frequency_K": 412, "widest_gap_cm-1": 0, "zero_point_energy_meV_per_atom": 39.9, "vibrational_free_energy_meV_per_atom": {"50 K": 40, "100 K": 37, "200 K": 22, "298 K": -3, "600 K": -122, "1000 K": -338}, "vibrational_entropy_J_per_K_mol_atoms": {"50 K": 2.1, "100 K": 8.5, "200 K": 20.3, "298 K": 28.8, "600 K": 45.3, "1000 K": 57.8}, "isochoric_heat_capacity_J_per_K_mol_atoms": {"50 K": 5.2, "100 K": 13.4, "200 K": 20.1, "298 K": 22.4, "600 K": 24.3, "1000 K": 24.7}, "isochoric_specific_heat_at_298_K_J_per_g_K": 0.46, "mean_on_site_force_constant_N_per_m": {"Sr": 105, "Cu": 191, "O": 130, "Cl": 56}, "rms_displacement_along_one_axis_at_298_K_Å": {"Sr": 0.085, "Cu": 0.074, "O": 0.089, "Cl": 0.103}, "rms_displacement_along_one_axis_at_0_K_Å": {"Sr": 0.04, "Cu": 0.039, "O": 0.059, "Cl": 0.057}, "rms_displacement_by_axis_at_298_K_Å": {"Sr": {"c": 0.096, "perpendicular to c": 0.079}, "Cu": {"c": 0.093, "perpendicular to c": 0.063}, "O": {"c": 0.108, "perpendicular to c": 0.077}, "Cl": {"c": 0.106, "perpendicular to c": 0.101}}}, "measured": ["Measured: highest zone-centre phonon 525 cm⁻¹ (infrared).", "Measured: highest zone-centre phonon 512 cm⁻¹ (infrared)."], "ground_state": {"method": "r²SCAN", "program": "dft", "energy_above_hull_meV_per_atom": 0, "magnetic_order": "antiferromagnetic"}, "notes_on_the_results": {"notes": ["For the interpolation, each force constant, apart from the dipoles' part, which is summed by Ewald's method, is shared among its pair's periodic images, with weights that fall as the seventh power of their distance, and the shares are then adjusted to meet Born and Huang's conditions of rotational invariance and zero stress. That leaves the modes at the superlattice's own wavevectors as they were calculated.", "The zone's boundary is listed only where a wave doubles the cell. The softest mode there has 56% of its kinetic energy on Sr, 24% on Cu and 11% on O, and moves the atoms mostly perpendicular to c.", "The spectrum has no gap wider than 6 cm⁻¹.", "The forces are those of its calculated antiferromagnetic order at 0 K.", "The dispersion's lines are in the reciprocal axes of the conventional cell, and run from Γ up to the wave that doubles the primitive cell. A point with * is interpolated, which is least sure for the lowest branches, and can make a real mode imaginary, or an imaginary one real. At ζ = 0 the longitudinal modes have their shift for that direction. On a superlattice under 10 Å across, a low mode with * can be off by half or more, as one was in our test of HfVGe. The moments make some equivalent directions unlike. Each line is only one of those, and its indices don't say which.", "The remaining notes are on the crystal's structure and ground state.", "Without a U, the gap in r²SCAN of a compound with moments on an open d shell can be several times too narrow."]}, "run_times": {"this_property": ["r²SCAN single point, 37 runs (spin-polarised): from 19 s (14 atoms, 256 k-points) to 2.2 min (28 atoms, 128 k-points) on 16 vCPUs (AMD EPYC), summing to 39 min.", "PBEsol+U single point, 6 runs (14 atoms, spin-polarised): from 8 s (24 k-points, light settings) to 37 s (192 k-points) on 4 vCPUs (AMD EPYC), summing to 1.9 min.", "PBEsol+U search for the lowest filling of the orbitals, 2 runs (14 atoms, 15 k-points, spin-polarised, light settings): 6 to 8 s each on 4 vCPUs (AMD EPYC).", "PBEsol+U relaxation (14 atoms, 72 k-points, spin-polarised, 5 steps): 11 s on 16 vCPUs (AMD EPYC).", "PBEsol+U single point with band energies, 3 runs (14 atoms, 200 k-points, spin-polarised): from 13 s (bands at 44 k-points) to 18 s (bands at 106 k-points) on 16 vCPUs (AMD EPYC), summing to 45 s.", "PBEsol+U DFPT permittivity and Born charges with their ground state (14 atoms, 75 k-points, 672-point k-mesh for the field's response in a reduced basis, spin-polarised): 4.1 min on 16 vCPUs (AMD EPYC).", "phonopy, phonon spectrum and thermal properties from given force constants (7 atoms): 2 s on 4 vCPUs (AMD EPYC).", "phonopy, phonon spectrum and thermal properties from given force constants (7 atoms): 11 s on 1 vCPU (Intel Xeon).", "phonopy, phonon density of states from given force constants (7 atoms): 4 s on 1 vCPU (Intel Xeon).", "phonopy, phonon dispersion from given force constants (7 atoms): 1 s on 1 vCPU (Intel Xeon).", "Together these used 12 vCPU-hours."]}}